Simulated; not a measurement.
{"formula": "Bi2SnF8", "space_group": "C2/m", "property": "refractive index and optical absorption", "method": {"name": "r²SCAN with spin–orbit coupling, by independent particles, with the shift that would give HSE06's gap without the coupling, and without excitons, local fields or phonons", "program": "dft", "known_error": "In our tests it missed 15 measured gaps of compounds of Tl, Pb or Bi by 0.4 eV on average, mostly too low, and eight refractive indices were 4% too high."}, "notes": ["Each transition is smeared by 0.1 eV, which limits how well an onset is placed.", "The remaining notes are on the crystal's structure and ground state.", "Without spin–orbit coupling, the gap in r²SCAN of a compound of Pb, Bi or Po can be far wider than the real one, as it is in PbTe and Bi₂Te₃.", "With spin–orbit coupling a gap in r²SCAN is usually too narrow, so it needn't be nearer the real one than the gap without."], "structure": {"cell": {"a": 7.122, "b": 10.517, "c": 4.349, "beta": 103.3}, "sites": [["Bi", "4g", 0, 0.3192, 0], ["Sn", "2c", 0, 0, 0.5], ["F", "4h", 0, 0.2386, 0.5], ["F", "4i", 0.359, 0, 0.6867], ["F", "8j", 0.1873, 0.1364, 0.0811]], "relaxed_in": "r²SCAN", "starting_structure": "a calculated one from the Alexandria database"}, "values": {"refractive_index_at_long_wavelengths": 1.89, "electronic_permittivity": 3.58, "refractive_index_at_589_nm": 1.94, "refractive_index_at_589_nm_by_polarisation": {"at 27° from c": 1.92, "along b": 1.95, "at 14° from a": 1.95}, "birefringence_at_long_wavelengths": 0.033, "birefringence_at_589_nm": 0.034, "abbe_number": 28, "onset_of_direct_absorption_at_1_per_μm_eV": 5.02, "onset_above_band_gap_eV": 0.36, "onset_of_direct_absorption_at_10_per_μm_eV": 5.15, "direct_absorption_at_589_nm_per_μm": 0, "efficiency_of_an_ideal_solar_cell_0.5_μm_thick_by_direct_absorption_percent": 0.0}, "ground_state": {"method": "r²SCAN", "program": "dft", "energy_above_hull_meV_per_atom": 73, "magnetic_order": "none"}, "notes_on_the_results": {"notes": ["Every transition is moved up by 0.86 eV, which without the coupling would make the least direct gap 5.66 eV, as in HSE06. The coupling narrows r²SCAN's least direct gap by 0.64 eV, to 4.16 eV, which the shift makes 5.02 eV. It narrows r²SCAN's band gap by 0.64 eV, and the same change turns the 5.30 eV in HSE06 into 4.66 eV.", "The polarisations' onsets lie close together: their spread, from where one reaches 1 per μm to where all do, is 0.03 eV.", "Up to 12 eV, the mean ε₂, smoothed, has peaks of 4.3 at 5.9 eV and 6.4 at 7.7 eV.", "Without the coupling, by the same functional and shift, absorption would reach 1 per μm at 5.66 eV, which is 0.36 eV above its band gap of 5.30 eV; the index at 589 nm would be 1.89; the Abbe number would be 33.4; a film's efficiency would be 0.0%."]}, "run_times": {"this_property": ["r²SCAN single point, 2 runs (11 atoms): 7 s (72 k-points) and 17 s (288 k-points) on 4 vCPUs (AMD EPYC).", "HSE06 single point with band energies (11 atoms, 36 k-points, bands at 6 k-points): 23 s on 16 vCPUs (AMD EPYC).", "r²SCAN+SOC single point with band energies (11 atoms, 72 k-points, with a search for the band edges over many further k-points): 18 s on 16 vCPUs (AMD EPYC).", "r²SCAN+SOC single point with independent-particle optics (11 atoms, 135 k-points, 3,645-point k-mesh for the optics, 70 empty bands): 19 min on 32 vCPUs (AMD EPYC).", "r²SCAN single point with independent-particle optics (11 atoms, 135 k-points, 3,645-point k-mesh for the optics, 35 empty bands): 2.4 min on 16 vCPUs (AMD EPYC).", "r²SCAN single point with independent-particle optics (11 atoms, 120 k-points, 35 empty bands): 2.7 min on 4 vCPUs (AMD EPYC).", "Together these used 11 vCPU-hours."]}}